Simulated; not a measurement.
{"series": "Ions by the loss of X from SF2X, in the gas", "what_changes": "the ligand X", "about": "These values are gathered from the members' own records, and the series may have further members that aren't given here. A pair of members is compared in the methods that have both. The methods disagree on it if two put it in opposite orders, each by more than any stated margin, and it's otherwise too close to tell if one is within that margin. Signs are counted likewise. A percentage is null where the mean size is within the margin. Agreement between methods doesn't show that they're right.", "quantities": [{"quantity": "the threshold at 0 K of dissociative attachment, with the electron on what is lost, in eV", "methods_and_checks": ["A threshold is the least energy that an electron has to bring for the parts at rest, with no barrier or resonance calculated, and a negative one means that the step gives out energy. Single points in PySCF, in a triple-zeta basis with diffuse functions (quadruple zeta for CCSD(T)), on ωB97X-D3(BJ) structures, with a shared spin–orbit shift and, unless the value is vertical, zero-point energy. A member may never have been made. Each ion has the lowest form that any start reached. Other isomers weren't searched for, and may lie lower. Thresholds of attachment aren't checked against measurements."], "members": [{"member": "e⁻ + SF3 → SF2 + F⁻ (X = F)", "ωB97M-V": -0.88, "PBE0-D3(BJ)": -0.62, "r²SCAN-D4": -0.41, "B2GP-PLYP-D3(BJ)": -0.93, "CCSD(T)": -1.01}, {"member": "e⁻ + SF2Cl → SF2 + Cl⁻ (X = Cl)", "ωB97M-V": -2.52, "PBE0-D3(BJ)": -2.17, "r²SCAN-D4": -1.99, "B2GP-PLYP-D3(BJ)": -2.46, "CCSD(T)": -2.57}, {"member": "e⁻ + SF2Br → SF2 + Br⁻ (X = Br)", "ωB97M-V": -2.79, "PBE0-D3(BJ)": -2.44, "r²SCAN-D4": -2.26, "B2GP-PLYP-D3(BJ)": -2.7, "CCSD(T)": -2.85}], "agreement": {"margin": 0.05, "all methods": {"on_each_member's_sign": {"agree": 3, "disagree": 0}, "on_each_pair's_order": {"agree": 3, "disagree": 0}}, "PBE0-D3(BJ) against ωB97M-V": {"on_each_member's_sign": {"agree": 3, "disagree": 0}, "on_each_pair's_order": {"agree": 3, "disagree": 0}, "mean_difference": 0.32, "mean_absolute_difference_as_percent_of_the_mean_size": 15.5, "mean_absolute_difference_in_changes_between_members_as_percent_of_their_mean_size": 4.7}, "r²SCAN-D4 against ωB97M-V": {"on_each_member's_sign": {"agree": 3, "disagree": 0}, "on_each_pair's_order": {"agree": 3, "disagree": 0}, "mean_difference": 0.51, "mean_absolute_difference_as_percent_of_the_mean_size": 24.7, "mean_absolute_difference_in_changes_between_members_as_percent_of_their_mean_size": 3.1}, "B2GP-PLYP-D3(BJ) against ωB97M-V": {"on_each_member's_sign": {"agree": 3, "disagree": 0}, "on_each_pair's_order": {"agree": 3, "disagree": 0}, "mean_difference": 0.0333, "mean_absolute_difference_as_percent_of_the_mean_size": 3.2, "mean_absolute_difference_in_changes_between_members_as_percent_of_their_mean_size": 7.3}, "CCSD(T) against ωB97M-V": {"on_each_member's_sign": {"agree": 3, "disagree": 0}, "on_each_pair's_order": {"agree": 3, "disagree": 0}, "mean_difference": -0.08, "mean_absolute_difference_as_percent_of_the_mean_size": 3.9, "mean_absolute_difference_in_changes_between_members_as_percent_of_their_mean_size": 4.2}}}, {"quantity": "the threshold at 0 K of dissociative ionisation, in eV", "methods_and_checks": ["A threshold is the least energy that an electron has to bring for the parts at rest, with no barrier or resonance calculated, and a negative one means that the step gives out energy. Single points in PySCF, in a triple-zeta basis with diffuse functions (quadruple zeta for CCSD(T)), on ωB97X-D3(BJ) structures, with a shared spin–orbit shift and, unless the value is vertical, zero-point energy. A member may never have been made. Each ion has the lowest form that any start reached. Other isomers weren't searched for, and may lie lower. The check that follows covers only the members that are marked as within it. On 16 measured thresholds of dissociative ionisation (of halomethanes, three hydrides and three carbonyls), ωB97M-V is off by a mean of 0.25 eV (2.1%), which passes the limit of 3% that was set beforehand, as do its trends."], "members": [{"member": "e⁻ + SF3 → SF2⁺ + F + 2 e⁻ (X = F)", "ωB97M-V": 12.44, "PBE0-D3(BJ)": 12.48, "r²SCAN-D4": 12.65, "B2GP-PLYP-D3(BJ)": 12.36, "CCSD(T)": 12.37}, {"member": "e⁻ + SF2Cl → SF2⁺ + Cl + 2 e⁻ (X = Cl)", "ωB97M-V": 11.05, "PBE0-D3(BJ)": 11.23, "r²SCAN-D4": 11.36, "B2GP-PLYP-D3(BJ)": 10.98, "CCSD(T)": 10.98}, {"member": "e⁻ + SF2Br → SF2⁺ + Br + 2 e⁻ (X = Br)", "ωB97M-V": 10.42, "PBE0-D3(BJ)": 10.7, "r²SCAN-D4": 10.84, "B2GP-PLYP-D3(BJ)": 10.47, "CCSD(T)": 10.44}], "agreement": {"margin": 0.05, "all methods": {"on_each_member's_sign": {"agree": 3, "disagree": 0}, "on_each_pair's_order": {"agree": 3, "disagree": 0}}, "PBE0-D3(BJ) against ωB97M-V": {"on_each_member's_sign": {"agree": 3, "disagree": 0}, "on_each_pair's_order": {"agree": 3, "disagree": 0}, "mean_difference": 0.167, "mean_absolute_difference_as_percent_of_the_mean_size": 1.5, "mean_absolute_difference_in_changes_between_members_as_percent_of_their_mean_size": 11.9}, "r²SCAN-D4 against ωB97M-V": {"on_each_member's_sign": {"agree": 3, "disagree": 0}, "on_each_pair's_order": {"agree": 3, "disagree": 0}, "mean_difference": 0.313, "mean_absolute_difference_as_percent_of_the_mean_size": 2.8, "mean_absolute_difference_in_changes_between_members_as_percent_of_their_mean_size": 10.4}, "B2GP-PLYP-D3(BJ) against ωB97M-V": {"on_each_member's_sign": {"agree": 3, "disagree": 0}, "on_each_pair's_order": {"agree": 3, "disagree": 0}, "mean_difference": -0.0333, "mean_absolute_difference_as_percent_of_the_mean_size": 0.6, "mean_absolute_difference_in_changes_between_members_as_percent_of_their_mean_size": 6.4}, "CCSD(T) against ωB97M-V": {"on_each_member's_sign": {"agree": 3, "disagree": 0}, "on_each_pair's_order": {"agree": 3, "disagree": 0}, "mean_difference": -0.04, "mean_absolute_difference_as_percent_of_the_mean_size": 0.5, "mean_absolute_difference_in_changes_between_members_as_percent_of_their_mean_size": 4.5}}}, {"quantity": "the threshold at 0 K of dissociative attachment, with the electron on what remains, in eV", "methods_and_checks": ["A threshold is the least energy that an electron has to bring for the parts at rest, with no barrier or resonance calculated, and a negative one means that the step gives out energy. Single points in PySCF, in a triple-zeta basis with diffuse functions (quadruple zeta for CCSD(T)), on ωB97X-D3(BJ) structures, with a shared spin–orbit shift and, unless the value is vertical, zero-point energy. A member may never have been made. Each ion has the lowest form that any start reached. Other isomers weren't searched for, and may lie lower. Thresholds of attachment aren't checked against measurements."], "members": [{"member": "e⁻ + SF3 → SF2⁻ + F (X = F)", "ωB97M-V": 1.02, "PBE0-D3(BJ)": 1.02, "r²SCAN-D4": 1.17, "B2GP-PLYP-D3(BJ)": 0.84, "CCSD(T)": 0.87}, {"member": "e⁻ + SF2Cl → SF2⁻ + Cl (X = Cl)", "ωB97M-V": -0.37, "PBE0-D3(BJ)": -0.23, "r²SCAN-D4": -0.12, "B2GP-PLYP-D3(BJ)": -0.54, "CCSD(T)": -0.51}, {"member": "e⁻ + SF2Br → SF2⁻ + Br (X = Br)", "ωB97M-V": -0.99, "PBE0-D3(BJ)": -0.76, "r²SCAN-D4": -0.64, "B2GP-PLYP-D3(BJ)": -1.05, "CCSD(T)": -1.06}], "agreement": {"margin": 0.05, "all methods": {"on_each_member's_sign": {"agree": 3, "disagree": 0}, "on_each_pair's_order": {"agree": 3, "disagree": 0}}, "PBE0-D3(BJ) against ωB97M-V": {"on_each_member's_sign": {"agree": 3, "disagree": 0}, "on_each_pair's_order": {"agree": 3, "disagree": 0}, "mean_difference": 0.123, "mean_absolute_difference_as_percent_of_the_mean_size": 15.5, "mean_absolute_difference_in_changes_between_members_as_percent_of_their_mean_size": 11.4}, "r²SCAN-D4 against ωB97M-V": {"on_each_member's_sign": {"agree": 3, "disagree": 0}, "on_each_pair's_order": {"agree": 3, "disagree": 0}, "mean_difference": 0.25, "mean_absolute_difference_as_percent_of_the_mean_size": 31.5, "mean_absolute_difference_in_changes_between_members_as_percent_of_their_mean_size": 10.0}, "B2GP-PLYP-D3(BJ) against ωB97M-V": {"on_each_member's_sign": {"agree": 3, "disagree": 0}, "on_each_pair's_order": {"agree": 3, "disagree": 0}, "mean_difference": -0.137, "mean_absolute_difference_as_percent_of_the_mean_size": 17.2, "mean_absolute_difference_in_changes_between_members_as_percent_of_their_mean_size": 6.0}, "CCSD(T) against ωB97M-V": {"on_each_member's_sign": {"agree": 3, "disagree": 0}, "on_each_pair's_order": {"agree": 3, "disagree": 0}, "mean_difference": -0.12, "mean_absolute_difference_as_percent_of_the_mean_size": 15.1, "mean_absolute_difference_in_changes_between_members_as_percent_of_their_mean_size": 4.0}}}]}